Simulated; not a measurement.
{"formula": "TiIrO4", "space_group": "Pc", "property": "altermagnetism and spin splitting", "method": {"name": "r²SCAN", "program": "dft", "known_error": "Its classing of a given order agreed with a second analysis for all 137 antiferromagnets in our tests, so it is as sure as the calculated order and structure."}, "notes": ["These values belong to the calculated collinear order, which may well not be the real one, and another order would have others.", "The values leave out spin–orbit coupling.", "The remaining notes are on the crystal's structure and ground state.", "The magnetic orders were compared without spin–orbit coupling, which is strong on Ir, and can change which is lowest.", "r²SCAN can choose the wrong magnetic order, or give one to a crystal that really has none."], "caution": "The crystal's structure or ground state is in some doubt; see the notes after the results.", "structure": {"cell": {"a": 5.492, "b": 9.224, "c": 5.503, "beta": 114.04}, "sites": [["Ti", "2a", 0, 0.1213, 0], ["Ti", "2a", 0.4773, 0.3708, 0.9505], ["Ir", "2a", 0.4986, 0.1271, 0.4768], ["Ir", "2a", 0.9937, 0.3777, 0.489], ["O", "2a", 0.1372, 0.2279, 0.3287], ["O", "2a", 0.1508, 0.2734, 0.8436], ["O", "2a", 0.3421, 0.0236, 0.1188], ["O", "2a", 0.3526, 0.4781, 0.635], ["O", "2a", 0.6418, 0.2778, 0.3243], ["O", "2a", 0.6551, 0.2225, 0.8342], ["O", "2a", 0.8366, 0.4731, 0.1329], ["O", "2a", 0.8519, 0.0282, 0.6423]], "relaxed_in": "r²SCAN", "starting_structure": "a calculated one from the Alexandria database"}, "values": {"is_altermagnet": false, "largest_spin_moment_within_a_sphere_μB": 0.42, "best_other_order_less_best_altermagnet_meV_per_magnetic_atom": -15}, "ground_state": {"method": "r²SCAN", "program": "dft", "energy_above_hull_meV_per_atom": 67, "magnetic_order": "antiferromagnetic"}, "notes_on_the_results": {"notes": ["In the calculated order, spins are opposed in half of the Ir1–Ir2 pairs at 3.55 Å and in none of the Ir2–Ir2 pairs at 3.56 Å. An element's sites are numbered as they come in the structure. The real crystal's pattern can be another.", "It isn't an altermagnet, since a translation takes one spin's atoms to the other's, which makes the two spins' bands the same at every k-point. Of the orders that were searched, the best altermagnet lies 15 meV per Ir higher. That compares the best order of each sort on the structure and k-points of the search's rougher runs, and so leaves out what each gains by relaxing.", "The remaining notes are on the crystal's structure and ground state.", "The crystal's relaxation began in space group I4_1md with 12 atoms in the primitive cell, and didn't keep that symmetry.", "Against the structure on which the magnetic orders were first compared, the lowest one's relaxation shifts atoms by up to 0.14 Å.", "Without a U, the gap in r²SCAN of a compound with moments on an open d shell can be several times too narrow."]}}